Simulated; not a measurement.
{"material": "amorphous SiO₂/largely crystalline HfO₂ with an oxide layer of Cs, at 3.6×10¹⁴ cations/cm²", "family": "thinner and thicker dipole layers between amorphous silica and largely crystalline hafnia", "design": {"dopant": "Cs", "codopant": null, "share": 50, "cations": 4}, "added_cations_1e14_per_cm2": {"Cs": 3.63}, "method": "Learned potentials made this structure. NEP89 quenched the two films, and PET-MAD relaxed them, and then, with every mass set to 25 u, melted the middle of the stack at 5000 K, held it at 3200 K for 4.5 ps, cooled it to 1400 K in 9 ps and then to 100 K, and relaxed it. r²SCAN at 500 eV (PAW, Γ point, dipole correction) then relaxed it for up to 12 steps, towards 0.12 eV/Å. Atoms tagged 0 stayed where the potentials put them, and those tagged 2 moved as one body. The undoped stacks' and crystalline oxides' values were calculated beforehand in the DFT code, with the same PAW files. A threshold shift is the vacuum step of a blank, which is the same stack with a layer of HfO₂, less this stack's. The blank's layer has as many cations as this one. What HSE06 adds to the blank is taken from a blank with eight. No cell was tested for whether bonds still join the silica to the hafnia.", "check_against_measurements": "At this dose the method failed its check. With La, Al and Y, mean shifts from the blank were 0.165 V off, where predicting no shift gives 0.166, though the three came out in the measured order. From the stack with no layer, which wasn't the check's zero, they were 0.05 V off. The measured values were interpolated or scaled from other doses, and the other elements and quantities are unchecked at this one. No measured shift was compared for Cs.", "limits": "There is no silicon channel, gate metal or fixed charge, and the layer was put at the interface by hand. The potentials have no explicit long-range electrostatics. PET-MAD's energies favour large dipoles more than r²SCAN's do, so it probably exaggerates differences between layers. The slab's free faces can set its gap. The melt's height is fixed by an assumed volume for each oxide, which the added thickness mostly repeats.", "note": "This is one small glass. Its step scatters from glass to glass by 0.6 to 1.2 V, depending on the layer, so only the mean of many is a prediction. A state's shares are as the DFT code divides it among the atoms, and another division would give other shares.", "zero_of_the_shifts": "The blank only adds HfO₂ to HfO₂, which should shift nothing, yet its vacuum step lies 0.21 ± 0.05 V from that of the stack with no layer, for an unknown cause. So the zero of these shifts is unsure by about that much, and those from the blank were mostly more negative than the measured ones.", "threshold_shift_of_all_cells_V": {"mean": -1.535, "standard_error": 0.116, "cells": 126, "mean_from_the_stack_with_no_layer": -1.317}, "r2SCAN": {"vacuum_step_hafnia_less_silica_eV": -0.344, "slab_gap_eV": 3.524, "highest_filled_state_shares": {"Si": 0.0, "O": 0.94, "Hf": 0.06, "Cs": 0.0}, "lowest_empty_state_shares": {"Si": 0.0, "O": 0.44, "Hf": 0.56, "Cs": 0.0}, "threshold_shift_V": -1.825, "largest_force_left_eV_per_angstrom": 0.099, "dopants": {"Cs": {"effective_coordination_number": 7.47, "oxygen_bond_angstrom": 3.205, "share_of_its_oxygens_on_Si": 0.67, "share_of_its_oxygens_on_Hf": 0.41}}, "Si_O_Si_bridges": 47, "oxygens_on_one_Si": 3, "O_O_bonds": 0}, "structure_from_the_learned_potentials": {"cell_angstrom": [10.5, 10.5, 29.0], "elements": "Si Si O O Si O Si O Si Si O O O O O O Si O O Si O O Si O O O O O Si O O O O Si O O Si Si O O Si O Si Si O O Si Si O O O O O O Si O O O O O O O Si O O Si O Si Si O O Si O O O O O O Hf O Hf O O O Hf O O O O O O O Hf O O Hf O O O Hf O Hf Hf Hf Hf O Hf O Hf Hf O Hf O O O O O Hf O O Hf Hf O O Hf Hf O O O O O O O O O Hf Hf O O O Hf O Hf Hf Cs Cs O O Cs Cs", "tags": "010100001110000111011110010011111110011000011100010101100011100111101110222111122111211111221222111121221221211221212112212121111211122211211112111111", "positions_angstrom": [[4.026, 0.804, 6.315], [8.134, 3.715, 12.004], [7.85, 9.579, 5.469], [7.727, 6.693, 10.105], [6.425, 9.243, 6.227], [7.815, 1.216, 8.683], [9.622, 6.257, 6.144], [5.628, 2.714, 8.962], [4.84, 7.967, 11.018], [2.841, 2.513, 10.787], [1.377, 5.526, 11.805], [0.784, 2.546, 5.624], [5.471, 4.987, 5.676], [0.204, 5.222, 5.444], [9.85, 6.064, 7.763], [5.384, 7.737, 9.504], [6.914, 2.076, 9.737], [1.857, 10.048, 9.837], [6.724, 6.075, 7.736], [6.384, 6.474, 9.231], [10.436, 4.401, 9.912], [3.667, 3.858, 10.438], [0.531, 4.188, 11.409], [9.876, 7.841, 5.797], [8.093, 5.905, 5.635], [4.771, 9.518, 11.47], [2.8, 4.302, 5.564], [1.184, 4.244, 7.637], [7.507, 6.81, 11.712], [6.234, 1.057, 10.78], [1.618, 6.258, 9.283], [2.299, 2.027, 9.361], [7.52, 2.584, 12.915], [4.746, 4.042, 9.24], [5.644, 5.2, 9.88], [3.598, 0.368, 7.849], [8.024, 10.09, 8.593], [1.898, 6.738, 10.813], [5.942, 7.245, 12.02], [4.524, 2.376, 6.159], [1.084, 0.961, 5.928], [5.212, 10.276, 5.843], [9.383, 9.387, 6.039], [8.659, 9.623, 11.651], [9.752, 3.824, 12.313], [3.781, 1.501, 11.6], [1.238, 4.073, 6.025], [2.177, 0.593, 8.637], [4.113, 4.438, 7.816], [5.619, 0.818, 13.347], [6.049, 7.687, 5.828], [3.431, 7.165, 11.156], [2.629, 0.649, 5.447], [8.077, 9.549, 10.118], [7.197, 1.124, 13.919], [6.734, 9.429, 7.829], [9.28, 9.691, 7.644], [1.032, 0.646, 7.515], [7.782, 3.258, 10.461], [1.551, 2.943, 11.674], [0.953, 7.976, 11.133], [10.432, 10.447, 5.346], [4.257, 4.004, 6.259], [8.034, 0.169, 12.685], [7.683, 5.299, 12.328], [1.241, 9.588, 11.323], [10.189, 10.112, 11.473], [0.467, 5.274, 8.657], [5.106, 0.584, 11.821], [8.462, 8.041, 12.221], [2.022, 9.909, 12.64], [6.55, 6.152, 6.142], [5.395, 9.718, 22.842], [7.861, 8.299, 21.5], [2.845, 9.842, 22.955], [6.449, 0.938, 17.314], [3.971, 4.359, 17.161], [0.018, 1.166, 20.871], [2.668, 2.92, 17.725], [10.368, 9.87, 22.998], [9.697, 1.295, 22.645], [8.979, 8.093, 16.92], [0.047, 8.133, 20.878], [7.16, 2.3, 15.179], [9.464, 4.633, 22.512], [6.452, 2.914, 18.818], [9.012, 1.171, 16.94], [9.301, 3.181, 18.327], [3.94, 2.946, 19.283], [1.247, 2.879, 19.251], [2.956, 6.5, 22.883], [7.885, 4.447, 21.328], [5.186, 1.201, 18.876], [0.46, 2.958, 22.792], [8.33, 6.325, 22.973], [6.616, 9.904, 21.272], [3.962, 10.0, 19.198], [3.75, 1.215, 17.309], [4.243, 6.422, 18.615], [2.697, 6.452, 17.207], [5.425, 1.243, 21.036], [5.104, 8.284, 18.745], [4.1, 8.182, 22.394], [1.79, 2.954, 21.266], [7.83, 9.936, 16.98], [2.613, 8.209, 20.979], [1.501, 9.905, 21.349], [0.148, 4.703, 20.864], [4.152, 0.995, 22.646], [10.276, 1.23, 18.578], [1.385, 4.61, 17.251], [9.522, 7.974, 22.55], [0.27, 6.385, 22.854], [5.328, 8.152, 20.791], [2.69, 4.747, 21.039], [5.309, 4.89, 20.841], [5.678, 1.686, 23.654], [5.254, 4.596, 18.766], [6.452, 8.228, 17.195], [8.547, 2.905, 23.354], [6.826, 6.274, 21.456], [0.105, 4.688, 18.792], [7.936, 0.815, 21.924], [6.724, 6.498, 19.314], [4.219, 4.882, 22.548], [7.649, 6.604, 17.576], [1.302, 6.493, 19.16], [9.264, 9.921, 18.677], [1.26, 1.194, 17.236], [3.376, 2.959, 22.717], [3.72, 8.452, 17.228], [9.338, 6.265, 18.606], [1.219, 9.938, 19.265], [5.448, 6.711, 22.83], [2.63, 1.091, 21.125], [1.583, 6.409, 21.285], [7.572, 2.664, 17.083], [6.933, 4.808, 17.061], [5.908, 4.238, 23.334], [1.263, 8.323, 17.165], [2.553, 10.011, 17.752], [6.494, 9.952, 19.286], [10.389, 8.172, 18.564], [6.737, 2.752, 22.414], [4.854, 4.359, 14.17], [0.267, 1.313, 14.136], [7.539, 10.344, 15.047], [2.964, 6.435, 15.375], [0.438, 7.531, 14.281], [4.639, 8.714, 14.55]]}, "structure_after_r2SCAN": {"cell_angstrom": [10.5, 10.5, 29.0], "elements": "Si Si O O Si O Si O Si Si O O O O O O Si O O Si O O Si O O O O O Si O O O O Si O O Si Si O O Si O Si Si O O Si Si O O O O O O Si O O O O O O O Si O O Si O Si Si O O Si O O O O O O Hf O Hf O O O Hf O O O O O O O Hf O O Hf O O O Hf O Hf Hf Hf Hf O Hf O Hf Hf O Hf O O O O O Hf O O Hf Hf O O Hf Hf O O O O O O O O O Hf Hf O O O Hf O Hf Hf Cs Cs O O Cs Cs", "tags": "010100001110000111011110010011111110011000011100010101100011100111101110222111122111211111221222111121221221211221212112212121111211122211211112111111", "positions_angstrom": [[4.026, 0.804, 6.315], [8.074, 3.677, 12.026], [7.85, 9.579, 5.469], [7.703, 6.665, 10.102], [6.425, 9.243, 6.227], [7.815, 1.216, 8.683], [9.622, 6.257, 6.144], [5.628, 2.714, 8.962], [4.796, 7.925, 10.967], [2.789, 2.518, 10.745], [1.311, 5.519, 11.8], [0.784, 2.546, 5.624], [5.471, 4.987, 5.676], [0.204, 5.222, 5.444], [9.85, 6.064, 7.763], [5.342, 7.697, 9.456], [6.894, 2.054, 9.737], [1.834, 10.062, 9.841], [6.724, 6.075, 7.736], [6.367, 6.45, 9.226], [10.404, 4.398, 9.895], [3.64, 3.851, 10.425], [0.473, 4.178, 11.399], [9.876, 7.841, 5.797], [8.093, 5.905, 5.635], [4.668, 9.48, 11.352], [2.8, 4.302, 5.564], [1.184, 4.244, 7.637], [7.462, 6.78, 11.705], [6.184, 1.002, 10.724], [1.61, 6.253, 9.285], [2.26, 2.05, 9.311], [7.474, 2.532, 12.917], [4.734, 4.028, 9.24], [5.634, 5.18, 9.884], [3.598, 0.368, 7.849], [8.024, 10.09, 8.593], [1.867, 6.719, 10.821], [5.906, 7.246, 11.982], [4.524, 2.376, 6.159], [1.084, 0.961, 5.928], [5.212, 10.276, 5.843], [9.383, 9.387, 6.039], [8.622, 9.585, 11.633], [9.699, 3.819, 12.308], [3.707, 1.464, 11.514], [1.238, 4.073, 6.025], [2.177, 0.593, 8.637], [4.113, 4.438, 7.816], [5.489, 0.725, 13.246], [6.049, 7.687, 5.828], [3.408, 7.104, 11.155], [2.629, 0.649, 5.447], [8.066, 9.514, 10.097], [7.032, 0.964, 13.875], [6.734, 9.429, 7.829], [9.28, 9.691, 7.644], [1.032, 0.646, 7.515], [7.749, 3.232, 10.473], [1.501, 2.936, 11.637], [0.946, 7.977, 11.13], [10.432, 10.447, 5.346], [4.257, 4.004, 6.259], [7.966, 0.124, 12.646], [7.625, 5.276, 12.336], [1.211, 9.588, 11.323], [10.152, 10.088, 11.48], [0.467, 5.274, 8.657], [5.017, 0.53, 11.72], [8.43, 8.005, 12.196], [1.992, 9.922, 12.635], [6.55, 6.152, 6.142], [4.93, 9.417, 22.686], [7.396, 7.998, 21.344], [2.381, 9.54, 22.8], [6.071, 0.664, 17.176], [3.582, 4.041, 16.979], [-0.444, 0.879, 20.711], [2.264, 2.626, 17.569], [9.904, 9.568, 22.843], [9.232, 0.994, 22.49], [8.592, 7.793, 16.77], [-0.422, 7.816, 20.715], [6.889, 2.102, 15.102], [8.999, 4.331, 22.357], [6.023, 2.63, 18.707], [8.629, 0.895, 16.846], [8.896, 2.904, 18.214], [3.508, 2.665, 19.122], [0.828, 2.59, 19.085], [2.492, 6.198, 22.727], [7.42, 4.146, 21.173], [4.772, 0.914, 18.713], [-0.004, 2.657, 22.636], [7.865, 6.023, 22.818], [6.152, 9.602, 21.117], [3.528, 9.716, 19.05], [3.355, 0.923, 17.147], [3.822, 6.13, 18.436], [2.289, 6.17, 17.043], [4.96, 0.941, 20.881], [4.692, 8.0, 18.577], [3.635, 7.88, 22.238], [1.325, 2.653, 21.111], [7.456, 9.656, 16.858], [2.148, 7.907, 20.824], [1.037, 9.603, 21.193], [-0.31, 4.404, 20.705], [3.687, 0.694, 22.49], [9.885, 0.929, 18.448], [0.983, 4.332, 17.09], [9.057, 7.673, 22.395], [-0.195, 6.083, 22.699], [4.862, 7.853, 20.629], [2.226, 4.445, 20.883], [4.85, 4.596, 20.679], [5.213, 1.384, 23.498], [4.826, 4.306, 18.609], [6.061, 7.95, 17.041], [8.083, 2.603, 23.199], [6.361, 5.972, 21.3], [-0.303, 4.403, 18.64], [7.471, 0.513, 21.769], [6.294, 6.212, 19.156], [3.755, 4.581, 22.392], [7.235, 6.318, 17.433], [0.878, 6.194, 19.001], [8.845, 9.613, 18.535], [0.864, 0.896, 17.089], [2.911, 2.658, 22.561], [3.324, 8.18, 17.061], [8.917, 5.961, 18.45], [0.78, 9.641, 19.107], [4.984, 6.41, 22.674], [2.165, 0.789, 20.969], [1.119, 6.107, 21.129], [7.2, 2.402, 17.022], [6.529, 4.525, 16.924], [5.443, 3.936, 23.178], [0.869, 8.008, 17.024], [2.148, 9.721, 17.616], [6.056, 9.655, 19.123], [9.97, 7.864, 18.411], [6.272, 2.451, 22.259], [4.623, 4.177, 14.113], [0.108, 1.286, 14.109], [7.269, 10.121, 14.924], [2.589, 6.17, 15.214], [0.115, 7.365, 14.216], [4.248, 8.611, 14.407]]}, "run_times": ["melt and quench of 2 cells with the learned potential PET-MAD, 64 runs (150 atoms): 2,106 to 4,467 s each on 4 vCPUs (AMD EPYC, Intel Xeon).", "r²SCAN relaxation, 127 runs (150 atoms): 109 to 1,030 s each on 16 vCPUs (AMD EPYC, Intel Xeon).", "HSE06 single point, 4 runs (150 atoms): 405 to 669 s each on 16 vCPUs (AMD EPYC, Intel Xeon)."]}